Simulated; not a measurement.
{"formula": "Mg3B7O13S", "space_group": "I-4c2", "property": "magnetic ground state among collinear orders", "method": {"name": "r²SCAN", "program": "dft", "known_error": "On insulators without a U in our tests, it told rightly whether a magnet has a net moment or is an antiferromagnet in 124 of 135, missed measured ordered moments by 0.4 μB on average, and gave an order to 9 of 22 that really have none. Its competing phases and elements may have used any of our builds. Put on one zero, their energies agreed within 0.13 meV per atom in nine of ten, but about one magnetic run in fifty ended in another state."}, "notes": ["The moments are spins alone, and a site's is that within a sphere whose radius is about 0.4 of its atom's shortest bond.", "Where the moments lie on non-metals, the gap in r²SCAN can be far narrower than a hybrid functional's."], "caution": "Some of these results are doubtful; see the notes after them.", "structure": {"cell": {"a": 8.525, "c": 12.045}, "sites": [["Mg", "4b", 0, 0, 0], ["Mg", "8e", 0.2205, 0.2205, 0.25], ["B", "4c", 0, 0.5, 0.25], ["B", "8h", 0.249, 0.749, 0], ["B", "16i", 0.0018, 0.339, 0.9197], ["O", "4d", 0, 0.5, 0], ["O", "16i", 0.0798, 0.3818, 0.8187], ["O", "16i", 0.0839, 0.2212, 0.9804], ["O", "16i", 0.1591, 0.2996, 0.4021], ["S", "4a", 0, 0, 0.25]], "relaxed_in": "r²SCAN", "starting_structure": "a calculated one from the Open Quantum Materials Database"}, "values": {"magnetic_order": "ferromagnetic", "kind_of_order_is_decided_in_this_method": false, "net_moment_μB_per_formula_unit": 1.0, "magnetisation_T": 0.053, "site_moments_μB": {"S": 0.64}, "list_of_orders_from_another_structure_or_filling": [{"order": "spins opposed in half of the S–S pairs at 6.03 Å", "energy_meV_per_magnetic_atom": -179}, {"order": "spins opposed in 1/3 of the S–S pairs at 6.03 Å", "energy_meV_per_magnetic_atom": -177}, {"order": "spins opposed in 2/3 of the S–S pairs at 6.03 Å", "energy_meV_per_magnetic_atom": -167}, {"order": "parallel spins", "energy_meV_per_magnetic_atom": 0}, {"order": "spins opposed in all of the S–S pairs at 6.03 Å", "energy_meV_per_magnetic_atom": 7.1}]}, "ground_state": {"method": "r²SCAN", "program": "dft", "energy_above_hull_meV_per_atom": 43}, "notes_on_the_results": {"notes": ["By their coarse meshes of k-points, the list's energies can be several meV off.", "The crystal's relaxation began in space group F-43c with 48 atoms in the primitive cell, and didn't keep that symmetry.", "The magnetic order is undecided, since the lowest states are too close to rank with confidence. One of them has opposed spins and no net moment, and the values are for another.", "This is the lowest state found from six collinear starts. The list's distances and energies, per S, are from rougher runs with fewer k-points, on the structure to which parallel spins first relaxed. With the two compared states relaxed and with the full k-points, the best other state (spins opposed in 1/3 of the pairs at 6.03 Å) lies within 0.1 meV per S of it. The gap depends on the order: in r²SCAN and on the same k-points, another state, with opposed spins and no net moment, has a gap that is 0.10 eV wider. The list leaves out the state without moments, which lies at +159. In the list, the states at 0 and +7.1 are metals.", "Parallel spins gain 466 meV per S by a distortion that changes the crystal's symmetry, to which an opposed order led, and the comparison allows for that.", "The list is from before parallel spins gained 466 meV per S, so its differences hold much of that gain, and aren't couplings of the spins."]}}